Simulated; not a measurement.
{"material": "amorphous SiO₂/largely crystalline HfO₂ with an oxide layer of 75% B and 25% Lu", "family": "dipole layers between amorphous silica and largely crystalline hafnia", "design": {"dopant": "Lu", "codopant": "B", "share": 75}, "added_cations_1e14_per_cm2": {"B": 5.44, "Lu": 1.81}, "method": "Learned potentials made this structure. NEP89 quenched the two films, and PET-MAD relaxed them, and then, with every mass set to 25 u, melted the middle of the stack at 5000 K, held it at 3200 K for 4.5 ps, cooled it to 1400 K in 9 ps and then to 100 K, and relaxed it. r²SCAN at 500 eV (PAW, Γ point, dipole correction) then relaxed it for up to 12 steps, towards 0.12 eV/Å. Atoms tagged 0 stayed where the potentials put them, and those tagged 2 moved as one body. The undoped stacks' and crystalline oxides' values were calculated beforehand in the DFT code, with the same PAW files. A threshold shift is the vacuum step of a blank, which is the same stack with a layer of HfO₂, less this stack's.", "check_against_measurements": "This method missed its check: for six elements, differences between mean shifts were 0.32 V off, where 0.25 was allowed and predicting no change gives 0.44. That supports a large change's direction, and not its size. The other quantities are unchecked. No measured shift was compared for B. No measured shift was compared for Lu.", "limits": "There is no silicon channel, gate metal or fixed charge, and the layer was put at the interface by hand. The potentials have no explicit long-range electrostatics. PET-MAD's energies favour large dipoles more than r²SCAN's do, so it probably exaggerates differences between layers. The slab's free faces can set its gap. The melt's height is fixed by an assumed volume for each oxide, which the added thickness mostly repeats.", "note": "This is one small glass. Its step scatters from glass to glass by 0.6 to 1.2 V, depending on the layer, so only the mean of many is a prediction. A state's shares are as the DFT code divides it among the atoms, and another division would give other shares.", "zero_of_the_shifts": "The blank only adds HfO₂ to HfO₂, which should shift nothing, yet its vacuum step lies 0.26 ± 0.05 V from that of the stack with no layer, for an unknown cause. So the zero of these shifts is unsure by about that much, and those from the blank were mostly more negative than the measured ones. This layer's mean shift is negative from the blank and positive from the stack with no layer, so the calculation doesn't show which way it moves a threshold.", "threshold_shift_of_all_cells_V": {"mean": -0.133, "standard_error": 0.079, "cells": 128, "mean_from_the_stack_with_no_layer": 0.132}, "r2SCAN": {"vacuum_step_hafnia_less_silica_eV": -2.146, "slab_gap_eV": 3.995, "highest_filled_state_shares": {"Si": 0.04, "O": 0.96, "Hf": 0.0, "Lu": 0.0, "B": 0.0}, "lowest_empty_state_shares": {"Si": 0.0, "O": 0.39, "Hf": 0.6, "Lu": 0.0, "B": 0.0}, "threshold_shift_V": 1.184, "largest_force_left_eV_per_angstrom": 0.081, "dopants": {"B": {"effective_coordination_number": 2.98, "oxygen_bond_angstrom": 1.372, "share_of_its_oxygens_on_Si": 0.35, "share_of_its_oxygens_on_Hf": 0.53}, "Lu": {"effective_coordination_number": 4.52, "oxygen_bond_angstrom": 2.17, "share_of_its_oxygens_on_Si": 0.2, "share_of_its_oxygens_on_Hf": 0.7}}, "Si_O_Si_bridges": 44, "oxygens_on_one_Si": 8, "O_O_bonds": 0}, "structure_from_the_learned_potentials": {"cell_angstrom": [10.5, 10.5, 29.0], "elements": "Si O Si O O Si Si O Si O O O O Si O Si O O O O Si O Si O O Si Si Si O O O O Si O O Si O O O Si O O O Si O Si O O O O O O O Si Si O O O O O O O Si Si Si O Si O O Si O O Hf Hf Hf Hf Hf O O O Hf Hf O Hf Hf O O O O O O Hf O O O O O O Hf Hf O Hf O O O O O O Hf O O O Hf O Hf O Hf Hf O O O O O Hf O Hf O O O O O Hf Hf O Hf Hf O O O O O O O O Lu B O O B O O B O O O B O O Lu B O O O B", "tags": "11110010100100000000010111100001010100101010001010110011000111111111001122212222211122112112121211111212111212122212112122121212122112212111212211111111111111111111", "positions_angstrom": [[7.303, 4.809, 9.202], [5.435, 2.154, 11.959], [2.608, 2.084, 10.735], [9.52, 0.921, 12.627], [0.617, 8.298, 5.873], [5.634, 7.336, 8.553], [5.796, 3.679, 11.563], [6.863, 6.361, 9.003], [9.285, 10.37, 11.405], [8.092, 10.269, 7.949], [0.619, 5.64, 6.008], [4.877, 8.012, 9.802], [3.835, 1.949, 5.382], [0.667, 4.243, 6.838], [4.625, 6.351, 7.727], [8.202, 0.136, 6.354], [4.425, 3.103, 7.624], [7.179, 9.641, 5.542], [0.771, 4.534, 8.437], [8.822, 2.155, 8.583], [4.677, 1.736, 8.462], [6.245, 3.925, 10.033], [8.435, 2.931, 7.216], [2.65, 9.554, 9.829], [7.039, 4.164, 12.457], [3.121, 4.574, 12.432], [4.503, 0.852, 12.369], [1.352, 7.004, 6.468], [7.817, 1.752, 6.232], [5.42, 7.312, 5.381], [9.778, 3.491, 6.516], [0.093, 10.108, 10.496], [3.579, 0.453, 6.025], [9.883, 3.489, 12.085], [2.006, 3.444, 6.406], [3.884, 8.919, 10.707], [9.753, 10.49, 5.874], [1.272, 7.04, 8.102], [3.263, 7.914, 11.814], [5.799, 8.831, 5.947], [4.816, 10.036, 11.44], [2.869, 7.014, 5.92], [2.918, 1.129, 12.009], [7.788, 0.97, 8.997], [6.238, 1.427, 8.786], [0.658, 9.84, 6.37], [8.734, 4.726, 9.965], [2.009, 0.063, 5.816], [9.998, 7.239, 9.794], [0.725, 9.852, 7.979], [8.073, 0.482, 10.506], [8.275, 2.952, 14.055], [3.978, 0.544, 7.603], [3.627, 3.347, 6.228], [9.902, 7.537, 11.434], [1.524, 1.469, 9.684], [5.976, 8.555, 7.54], [4.214, 4.76, 5.629], [7.401, 4.099, 7.739], [0.911, 7.795, 12.009], [8.977, 8.821, 11.842], [3.959, 2.073, 9.85], [9.732, 4.848, 11.259], [0.529, 6.044, 9.189], [9.648, 2.409, 13.305], [4.585, 4.732, 11.791], [1.274, 10.353, 9.445], [9.28, 6.173, 12.11], [4.566, 9.791, 5.464], [4.319, 6.324, 6.124], [2.349, 3.509, 11.467], [2.285, 5.938, 12.613], [6.78, 4.24, 22.087], [9.368, 2.487, 23.186], [4.117, 9.489, 23.178], [2.629, 4.279, 18.253], [9.37, 9.486, 23.183], [8.221, 0.74, 23.611], [5.371, 5.988, 21.603], [2.65, 5.989, 21.798], [1.534, 4.24, 22.09], [5.285, 5.873, 19.451], [1.384, 4.234, 19.974], [10.42, 2.376, 19.452], [9.367, 5.986, 23.185], [5.411, 4.243, 23.562], [0.989, 7.668, 19.911], [9.209, 2.5, 17.669], [0.161, 7.742, 23.552], [2.641, 3.991, 16.136], [7.467, 10.357, 16.244], [1.534, 7.74, 22.082], [6.45, 5.867, 17.802], [8.22, 4.24, 23.614], [2.512, 0.527, 16.218], [0.16, 4.235, 23.56], [9.402, 8.636, 18.127], [3.376, 4.068, 13.987], [3.937, 7.651, 16.694], [2.723, 0.792, 18.378], [7.009, 9.477, 18.478], [6.783, 7.735, 22.084], [8.254, 6.976, 15.859], [2.647, 2.492, 21.802], [5.753, 8.586, 16.343], [6.67, 2.646, 17.945], [0.869, 5.24, 17.709], [0.122, 2.482, 21.604], [5.256, 2.532, 19.456], [7.901, 5.986, 21.792], [6.059, 7.69, 19.928], [5.368, 2.498, 21.602], [6.784, 0.74, 22.084], [2.647, 9.49, 21.79], [0.122, 9.445, 19.348], [5.41, 0.741, 23.551], [7.76, 0.875, 18.015], [5.339, 9.622, 19.515], [8.221, 7.733, 23.611], [6.595, 4.277, 19.933], [7.896, 2.491, 21.797], [2.97, 7.743, 23.609], [6.599, 0.911, 19.891], [4.118, 2.491, 23.188], [1.259, 9.863, 17.69], [1.531, 0.739, 22.084], [9.329, 0.626, 19.367], [2.97, 0.738, 23.61], [3.807, 9.167, 18.305], [0.119, 9.491, 21.598], [5.411, 7.74, 23.555], [7.727, 7.691, 17.622], [7.934, 4.317, 18.23], [2.97, 4.243, 23.619], [4.119, 5.99, 23.188], [0.054, 5.865, 19.435], [5.37, 9.485, 21.595], [8.715, 6.267, 18.747], [3.86, 2.488, 17.855], [4.072, 4.215, 19.709], [0.126, 5.985, 21.605], [1.356, 0.723, 19.928], [0.161, 0.735, 23.558], [7.893, 9.487, 21.802], [4.056, 1.772, 15.574], [8.216, 5.67, 15.538], [4.642, 0.708, 13.943], [8.825, 4.711, 16.359], [3.221, 4.815, 15.181], [3.676, 6.233, 18.177], [0.688, 5.3, 10.643], [6.145, 9.964, 16.36], [9.342, 4.077, 19.677], [2.387, 8.621, 15.949], [5.267, 0.456, 16.74], [1.993, 9.775, 16.505], [1.34, 2.484, 17.991], [3.668, 6.065, 15.422], [0.166, 3.473, 16.289], [2.138, 7.219, 12.14], [4.107, 0.826, 19.802], [7.519, 5.22, 14.45], [0.262, 2.52, 14.449], [7.604, 4.092, 13.69]]}, "structure_after_r2SCAN": {"cell_angstrom": [10.5, 10.5, 29.0], "elements": "Si O Si O O Si Si O Si O O O O Si O Si O O O O Si O Si O O Si Si Si O O O O Si O O Si O O O Si O O O Si O Si O O O O O O O Si Si O O O O O O O Si Si Si O Si O O Si O O Hf Hf Hf Hf Hf O O O Hf Hf O Hf Hf O O O O O O Hf O O O O O O Hf Hf O Hf O O O O O O Hf O O O Hf O Hf O Hf Hf O O O O O Hf O Hf O O O O O Hf Hf O Hf Hf O O O O O O O O Lu B O O B O O B O O O B O O Lu B O O O B", "tags": "11110010100100000000010111100001010100101010001010110011000111111111001122212222211122112112121211111212111212122212112122121212122112212111212211111111111111111111", "positions_angstrom": [[7.235, 4.785, 9.215], [5.407, 2.027, 11.948], [2.572, 2.019, 10.702], [9.593, 0.756, 12.56], [0.617, 8.298, 5.873], [5.634, 7.336, 8.553], [5.723, 3.576, 11.569], [6.863, 6.361, 9.003], [9.268, 10.24, 11.344], [8.092, 10.269, 7.949], [0.619, 5.64, 6.008], [4.868, 7.973, 9.812], [3.835, 1.949, 5.382], [0.667, 4.243, 6.838], [4.625, 6.351, 7.727], [8.202, 0.136, 6.354], [4.425, 3.103, 7.624], [7.179, 9.641, 5.542], [0.771, 4.534, 8.437], [8.822, 2.155, 8.583], [4.677, 1.736, 8.462], [6.098, 3.97, 10.039], [8.435, 2.931, 7.216], [2.634, 9.475, 9.833], [7.045, 3.964, 12.397], [2.975, 4.406, 12.473], [4.439, 0.772, 12.382], [1.352, 7.004, 6.468], [7.817, 1.752, 6.232], [5.42, 7.312, 5.381], [9.778, 3.491, 6.516], [0.074, 9.96, 10.458], [3.579, 0.453, 6.025], [9.875, 3.405, 12.117], [2.006, 3.444, 6.406], [3.841, 8.823, 10.726], [9.753, 10.49, 5.874], [1.272, 7.04, 8.102], [3.204, 7.784, 11.792], [5.799, 8.831, 5.947], [4.744, 9.934, 11.496], [2.869, 7.014, 5.92], [2.872, 1.09, 11.999], [7.788, 0.97, 8.997], [6.238, 1.427, 8.786], [0.658, 9.84, 6.37], [8.644, 4.616, 10.007], [2.009, 0.063, 5.816], [9.958, 7.176, 9.784], [0.725, 9.852, 7.979], [8.07, 0.433, 10.489], [8.186, 2.584, 13.927], [3.978, 0.544, 7.603], [3.627, 3.347, 6.228], [9.857, 7.432, 11.433], [1.486, 1.386, 9.682], [5.976, 8.555, 7.54], [4.214, 4.76, 5.629], [7.401, 4.099, 7.739], [0.857, 7.676, 12.035], [8.922, 8.715, 11.808], [3.937, 2.016, 9.846], [9.678, 4.756, 11.262], [0.519, 6.023, 9.186], [9.633, 2.227, 13.234], [4.519, 4.552, 12.031], [1.268, 10.274, 9.446], [9.217, 6.078, 12.11], [4.566, 9.791, 5.464], [4.319, 6.324, 6.124], [2.28, 3.469, 11.339], [2.241, 5.825, 12.665], [6.422, 3.278, 22.216], [9.01, 1.525, 23.315], [3.759, 8.528, 23.307], [2.328, 3.322, 18.314], [9.012, 8.525, 23.312], [7.863, -0.221, 23.74], [5.013, 5.026, 21.732], [2.291, 5.027, 21.927], [1.176, 3.278, 22.219], [4.906, 4.909, 19.589], [1.05, 3.295, 20.073], [10.115, 1.44, 19.548], [9.009, 5.024, 23.314], [5.053, 3.281, 23.691], [0.69, 6.7, 20.054], [8.845, 1.589, 17.783], [-0.197, 6.78, 23.681], [2.717, 3.107, 16.195], [7.149, 9.44, 16.426], [1.176, 6.778, 22.211], [6.082, 4.883, 17.963], [7.861, 3.278, 23.743], [2.177, -0.418, 16.313], [-0.198, 3.274, 23.688], [9.024, 7.616, 18.455], [2.924, 3.646, 13.922], [3.598, 6.771, 16.873], [2.39, -0.19, 18.501], [6.675, 8.586, 18.667], [6.425, 6.773, 22.212], [7.98, 6.174, 16.213], [2.288, 1.53, 21.931], [5.452, 7.641, 16.593], [6.302, 1.696, 18.095], [0.539, 4.287, 17.776], [-0.236, 1.52, 21.733], [4.904, 1.576, 19.604], [7.543, 5.024, 21.921], [5.739, 6.733, 19.996], [5.01, 1.536, 21.731], [6.426, -0.222, 22.213], [2.288, 8.529, 21.919], [-0.19, 8.488, 19.494], [5.052, -0.22, 23.68], [7.433, -0.046, 18.165], [4.989, 8.697, 19.662], [7.862, 6.771, 23.74], [6.226, 3.314, 20.085], [7.538, 1.53, 21.926], [2.612, 6.782, 23.738], [6.255, -0.025, 20.047], [3.759, 1.53, 23.317], [0.87, 8.94, 17.789], [1.173, -0.222, 22.213], [9.026, -0.309, 19.467], [2.612, -0.224, 23.738], [3.414, 8.272, 18.481], [-0.239, 8.529, 21.727], [5.053, 6.778, 23.684], [7.305, 6.738, 17.95], [7.567, 3.362, 18.398], [2.612, 3.281, 23.748], [3.761, 5.028, 23.317], [-0.275, 4.915, 19.556], [5.012, 8.524, 21.724], [8.342, 5.268, 18.988], [3.511, 1.503, 18.027], [3.705, 3.253, 19.817], [-0.232, 5.023, 21.734], [1.04, -0.204, 20.051], [-0.198, -0.227, 23.687], [7.535, 8.525, 21.93], [3.731, 0.942, 15.776], [7.87, 4.917, 15.763], [4.55, 0.578, 13.96], [8.368, 3.84, 16.513], [3.026, 4.069, 15.221], [3.314, 5.312, 18.333], [0.621, 5.252, 10.642], [5.834, 9.024, 16.538], [9.019, 3.105, 19.81], [2.033, 7.68, 16.09], [4.909, -0.507, 16.835], [1.628, 8.846, 16.609], [1.001, 1.575, 18.043], [3.464, 5.298, 15.571], [-0.272, 2.676, 16.431], [2.086, 7.09, 12.152], [3.763, -0.128, 19.951], [7.228, 4.677, 14.585], [0.163, 2.272, 14.459], [7.471, 3.716, 13.656]]}, "run_times": ["melt and quench of 2 cells with the learned potential PET-MAD, 64 runs (164 atoms): 1,990 to 3,538 s each on 4 vCPUs (AMD EPYC, Intel Xeon).", "r²SCAN relaxation, 128 runs (164 atoms): 103 to 1,039 s each on 16 vCPUs (AMD EPYC, Intel Xeon).", "HSE06 single point, 4 runs (164 atoms): 439 to 869 s each on 16 vCPUs (AMD EPYC, Intel Xeon)."]}